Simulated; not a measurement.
{"subject": "A step of wet etching: the Mo–O bond of MoO₂(OH)–OMoO₂OH, attacked in water by F⁻, with 4 further water molecules", "context": "The cluster is a free molecule that stands for one site of MoO₃, as on the metal in an oxidising bath, with no lattice to hold it. A metal starts with at most four neighbours here, fewer than it has in many solids, and so may react far more easily than its film. Its levels include its uptake of water, which is taken to be fast, so they aren't like for like with a nonmetal's. It can take up only the case's own few waters, which it shares with any second metal, so it may still have too few. The etchant is met in ammonium fluoride and buffered HF. Clusters and etchants are crossed systematically, so this needn't be a workable etch, and one step's rate isn't a film's etch rate.", "cluster_smiles": "[O]=[Mo](=[O])([OH])[O:2][Mo:1](=[O])(=[O])[OH]", "etchant_smiles": "[F-:3]", "numbered_atoms": "1 is the centre, 2 leaves it, and 3 or an atom like it attacks. Protons on N, O, S and halogens are free to move, so the names are of the starting forms.", "total_charge": -1, "method": {"search": "A learned potential (OrbMol-v2), with a correction for the solvent that we fitted to DFT, searched at random for the complexes, intermediates and saddles, with protons passing directly or by way of the other molecules. It kept only paths on which the named etchant breaks the named bond, though a water may bind the centre too, and which leave the cluster's other bonds whole. So an attack by another of the molecules, on another bond or on a capping group may be faster. It also left out structures with a further bridge to a metal, which can be much lower. Most of that search ran on a quicker network that we taught to copy the potential, which then refined the lowest. A second search tried more of the waters on each metal, and other ways of sharing them and their protons, at the minima and saddles of the likelier paths, and a third did so again at those that then seemed to decide the barrier. DFT converged those that seemed clearly lower, and ωB97M-V chose among them. B3LYP-D4 binds each of a metal's ligands about 10 kJ/mol more weakly than ωB97M-V. That, and its liking for H₃O⁺, were then allowed for in choosing those forms, the paths and the side wells. All structures are closed shells, so no path by way of radicals, or of the solid's own electrons and holes, was searched.", "structures_and_vibrations": "B3LYP-D4 in PySCF, in a C-PCM continuum of water with SMD's radii (but at least 2 Å for metals), then converged the lowest candidates, followed each saddle downhill to both its ends by relaxations in short steps, and gave the vibrations, by differences of its forces. Its basis is def2-SVP on H to F, and def2-TZVP on heavier atoms without the main groups' f functions, with diffuse functions on N, chalcogens and halogens. Every structure, vibration and energy here is from DFT or beyond. ", "energies": "Final energies are single points by PySCF, in the def2-TZVPD basis with density fitting, in SMD's continuum of water at 25 °C, with SMD18's radii for Br and I and at least 2 Å for each metal. Elements past Kr have def2's scalar-relativistic core potentials, and there is no other relativity, no spin–orbit coupling and no counterpoise correction. The second continuum is C-PCM, with 1.2 times the van der Waals radii (1.32 Å for H, and at least 2.4 Å for metals) and no surface tensions. The values in a vacuum are on the same structures. There most ions with two or more negative charges don't bind their last electrons, which only the basis holds in. CCSD(T) is a composite estimate of its basis limit in a vacuum, with ωB97M-V's solvation energy added: Hartree–Fock in quadruple zeta, MP2's correlation extrapolated from triple and quadruple zeta (both by PySCF), and Psi4's DLPNO-CCSD(T) less its local MP2 in triple zeta, with its normal cut-offs, but for a tight one on pairs and looser ones on triples. The bases are jun-cc-pV(n+d)Z for H, B to F and Al to Cl, cc-pwCVnZ for the d block, and aug-cc-pwCVnZ less its highest diffuse shell for the heavier p block, with core potentials from Cu on. The d block's outer cores and the heavier p block's d shells are correlated, and other cores are frozen. On 14 small reactions of ours, the local approximation was 0.014 eV (0.6% of their mean size) from canonical CCSD(T) on average, and at most 0.04 eV (3%), and bound every complex a little too weakly.", "charges_and_bond_orders": "Charges, Wiberg's bond orders (both in intrinsic atomic orbitals) and frontier levels are ωB97M-V's in SMD. Atoms are numbered by their lines in that point's own structure, and angles are in degrees.", "free_energies": "A free energy adds to each method's energy the zero-point and thermal terms of a rigid rotor and harmonic oscillator, with Grimme's free-rotor entropy for soft modes, at 1 mol/L. Each state is the lowest arrangement that was found for it, with no symmetry number or entropy of conformers, so values are for one bond. Changes of conformer and of hydrogen bonds, the moves of protons away from an intermediate's centre or within the reactants' and products' complexes, and a metal's uptake of water are all taken to be fast.", "barriers_and_rates": "The barrier is the largest rise in free energy along the path, from the separate reactants, their complex, or any intermediate that is reached before that rise's top. B3LYP-D4, with estimated thermal terms, judges which minima off the path are so reached. But where such a minimum seemed deep enough to raise the barrier, and its way in lay within about 30 kJ/mol of that top, ωB97M-V at 25 °C settles it for all methods. Every method's barrier is along the path that is lowest by ωB97M-V, which needn't be its own lowest. Rates are Eyring's, with no tunnelling or recrossing. The continuum is that of pure water at 25 °C at every temperature, which is a rough stand-in for a hot or concentrated bath, and its own entropy is counted in the energy. Bringing molecules together costs a gas's entropy here, so a barrier from the separate reactants probably grows too fast with temperature, by roughly 15 kJ/mol in 100 K, and these rates give no reliable activation energy."}, "known_errors": "These calculations missed their check against measurements, in every method. On 31 measured rates of molecules in water, ωB97M-V's barriers are 13 kJ/mol (17%) off on average, which is over a hundredfold in rate. It orders 49 of 53 clearly different pairs of molecules' rates rightly, but its differences are about as far off as the measured ones are large. Against 19 etch rates of Si, Ge and their compounds, each taken as one site's barrier, it's 27 kJ/mol (30%) off, and orders only 16 of 21 clear pairs rightly, so it doesn't predict selectivities. Its 22 activation energies are 30 kJ/mol (51%) too low on average. No molecule tested an oxidation, fluoride's attack on Si, or any bond of Si or Ge but Si–O, and nothing tested HfO₂, ZrO₂, a low-k film or any III–V compound but AlN. For metals, ωB97M-V's barriers are 15 kJ/mol (29%) too low on average for eight exchanges on dissolved Al and Ga. Against nine etch rates of metals' oxides they are 44 (54%) too low, and order only 8 of 14 clear pairs rightly. In our own tests, three new searches in place of the one, with an earlier and less thorough way of following them up, moved 102 barriers by 4 kJ/mol (6%) on average, 13 of them by over 10, and by at most 26. Converging and vibrating the structures again in a triple-zeta basis on every atom moved 21 smaller cases' barriers by 1.2 kJ/mol (1.4%) on average, and by at most 4. The forces leave out the grid's response. Adding it, on a finer grid, moved 34 structures' free energies by 0.3 kJ/mol on average (0.4% of a typical barrier), and by at most 3.", "separate_reactants": {"about": "The zero of every level is the cluster alone at 1 mol/L, and the etchant together with its waters at 1 mol/L, each in the continuum. Its metal has taken up no more water there, so the other levels include any that it then binds. The etchant's waters are arranged as in a further search, for forms with fewer hydrogen bonds, whose softer vibrations lower the free energy. ", "cluster": {"centre": "Mo6", "centre's_charge": 1.97, "centre's_neighbours": [{"atoms": "Mo6–O5", "group": "O(Mo), which leaves", "length_ang": 1.88, "bond_order": 0.76, "charge": -0.8, "hydrogen_bonds_accepted": 0}, {"atoms": "Mo6–O7", "group": "O", "length_ang": 1.697, "bond_order": 1.72, "charge": -0.62, "hydrogen_bonds_accepted": 0, "angle_from_the_leaving_atom": 110}, {"atoms": "Mo6–O8", "group": "O", "length_ang": 1.695, "bond_order": 1.73, "charge": -0.61, "hydrogen_bonds_accepted": 0, "angle_from_the_leaving_atom": 108}, {"atoms": "Mo6–O9", "group": "OH", "length_ang": 1.867, "bond_order": 0.87, "charge": -0.77, "hydrogen_bonds_accepted": 0, "angle_from_the_leaving_atom": 111}], "highest_filled_eV": -11.493, "lowest_empty_eV": -0.696, "imaginary_modes_counted_as_real_per_cm": ["28i"]}, "etchant_with_its_waters": {"molecules": "F⁻ + 4 H₂O", "highest_filled_eV": -11.175, "imaginary_modes_counted_as_real_per_cm": ["52i", "10i"]}}, "mechanism": "binding first: the metal takes a new group, beside its waters or in place of one, and the bond breaks afterwards", "lowest_path_found": [{"point": "the reactants' complex", "molecules": "Mo₂H₅O₉⁻ + HF + 2 H₂O", "free_energy_at_25_C_kJ_per_mol": {"ωB97M-V": -11.9, "PBE0-D3(BJ)": -13.6, "r²SCAN-D4": -28.6, "LC-ωPBE-D3(BJ)": -6.3, "ωB97M-V in C-PCM": -53.6}, "energy_without_thermal_terms_by_ωB97M-V_kJ_per_mol": -112.4, "centre": "Mo6", "centre's_charge": 1.88, "centre's_neighbours": [{"atoms": "Mo6–O5", "group": "O(Mo), which leaves", "length_ang": 1.959, "bond_order": 0.61, "charge": -0.83, "hydrogen_bonds_accepted": 0}, {"atoms": "Mo6–O7", "group": "O", "length_ang": 1.706, "bond_order": 1.72, "charge": -0.62, "hydrogen_bonds_accepted": 0, "angle_from_the_leaving_atom": 97}, {"atoms": "Mo6–O8", "group": "O", "length_ang": 1.706, "bond_order": 1.73, "charge": -0.61, "hydrogen_bonds_accepted": 0, "angle_from_the_leaving_atom": 99}, {"atoms": "Mo6–O9", "group": "OH", "length_ang": 1.93, "bond_order": 0.74, "charge": -0.83, "hydrogen_bonds_accepted": 0, "angle_from_the_leaving_atom": 151}, {"atoms": "Mo6–O11", "group": "OH₂", "length_ang": 2.307, "bond_order": 0.22, "charge": -0.77, "hydrogen_bonds_accepted": 0, "angle_from_the_leaving_atom": 80}, {"atoms": "Mo6–O13", "group": "OH₂", "length_ang": 2.4, "bond_order": 0.18, "charge": -0.77, "hydrogen_bonds_accepted": 0, "angle_from_the_leaving_atom": 81}]}, {"point": "saddle 1", "what": "Between the two ends of its descents, Mo6–F10 forms and H24 moves from F10 to O14.", "unstable_mode_per_cm": "94i", "that_mode_mostly_changes": ["Mo6–F10", "F10–H24", "O14–H24"], "free_energy_at_25_C_kJ_per_mol": {"ωB97M-V": 1.5, "PBE0-D3(BJ)": -16.8, "r²SCAN-D4": -25.0, "LC-ωPBE-D3(BJ)": 2.0, "ωB97M-V in C-PCM": -27.1}, "energy_without_thermal_terms_by_ωB97M-V_kJ_per_mol": -90.1, "centre": "Mo6", "centre's_charge": 1.92, "centre's_neighbours": [{"atoms": "Mo6–O5", "group": "O(Mo), which leaves", "length_ang": 1.864, "bond_order": 0.81, "charge": -0.83, "hydrogen_bonds_accepted": 0}, {"atoms": "Mo6–O7", "group": "OH", "length_ang": 1.861, "bond_order": 0.88, "charge": -0.77, "hydrogen_bonds_accepted": 1, "angle_from_the_leaving_atom": 115}, {"atoms": "Mo6–O8", "group": "O", "length_ang": 1.703, "bond_order": 1.69, "charge": -0.65, "hydrogen_bonds_accepted": 0, "angle_from_the_leaving_atom": 111}, {"atoms": "Mo6–O9", "group": "O", "length_ang": 1.704, "bond_order": 1.69, "charge": -0.64, "hydrogen_bonds_accepted": 0, "angle_from_the_leaving_atom": 106}, {"atoms": "Mo6–F10", "group": "F", "length_ang": 2.914, "bond_order": 0.05, "charge": -0.63, "hydrogen_bonds_accepted": 2, "angle_from_the_leaving_atom": 73}], "other_changing_bonds": [{"atoms": "F10–H24", "length_ang": 1.179, "bond_order": 0.37}, {"atoms": "O14–H24", "length_ang": 1.171, "bond_order": 0.46}]}, {"point": "intermediate 1", "what": "an intermediate with the bond whole, and a new group other than water on the metal", "molecules": "Mo₂H₄O₈F⁻ + 3 H₂O", "free_energy_at_25_C_kJ_per_mol": {"ωB97M-V": -35.1, "PBE0-D3(BJ)": -32.9, "r²SCAN-D4": -49.6, "LC-ωPBE-D3(BJ)": -30.0, "ωB97M-V in C-PCM": -72.7}, "energy_without_thermal_terms_by_ωB97M-V_kJ_per_mol": -139.4, "centre": "Mo6", "centre's_charge": 1.93, "centre's_neighbours": [{"atoms": "Mo6–O5", "group": "O(Mo), which leaves", "length_ang": 1.898, "bond_order": 0.74, "charge": -0.82, "hydrogen_bonds_accepted": 0}, {"atoms": "Mo6–O7", "group": "O", "length_ang": 1.707, "bond_order": 1.69, "charge": -0.6, "hydrogen_bonds_accepted": 1, "angle_from_the_leaving_atom": 101}, {"atoms": "Mo6–O8", "group": "O", "length_ang": 1.704, "bond_order": 1.75, "charge": -0.6, "hydrogen_bonds_accepted": 0, "angle_from_the_leaving_atom": 99}, {"atoms": "Mo6–O9", "group": "OH₂", "length_ang": 2.335, "bond_order": 0.2, "charge": -0.76, "hydrogen_bonds_accepted": 0, "angle_from_the_leaving_atom": 79}, {"atoms": "Mo6–F10", "group": "F", "length_ang": 1.933, "bond_order": 0.55, "charge": -0.58, "hydrogen_bonds_accepted": 0, "angle_from_the_leaving_atom": 152}, {"atoms": "Mo6–O11", "group": "OH₂", "length_ang": 2.31, "bond_order": 0.21, "charge": -0.78, "hydrogen_bonds_accepted": 0, "angle_from_the_leaving_atom": 83}]}, {"point": "saddle 2", "what": "Between the two ends of its descents, Mo6–O5 breaks and H15 moves from O14 to O5.", "unstable_mode_per_cm": "659i", "that_mode_mostly_changes": ["O14–H15", "O5–H15"], "free_energy_at_25_C_kJ_per_mol": {"ωB97M-V": 6.2, "PBE0-D3(BJ)": -5.2, "r²SCAN-D4": -21.1, "LC-ωPBE-D3(BJ)": 10.0, "ωB97M-V in C-PCM": -24.1}, "energy_without_thermal_terms_by_ωB97M-V_kJ_per_mol": -82.9, "centre": "Mo6", "centre's_charge": 1.9, "centre's_neighbours": [{"atoms": "Mo6–O5", "group": "OH(Mo), which leaves", "length_ang": 2.695, "bond_order": 0.09, "charge": -0.79, "hydrogen_bonds_accepted": 0}, {"atoms": "Mo6–O7", "group": "O", "length_ang": 1.723, "bond_order": 1.59, "charge": -0.72, "hydrogen_bonds_accepted": 0, "angle_from_the_leaving_atom": 172}, {"atoms": "Mo6–O8", "group": "O", "length_ang": 1.752, "bond_order": 1.37, "charge": -0.77, "hydrogen_bonds_accepted": 2, "angle_from_the_leaving_atom": 79}, {"atoms": "Mo6–O9", "group": "O", "length_ang": 1.727, "bond_order": 1.53, "charge": -0.75, "hydrogen_bonds_accepted": 0, "angle_from_the_leaving_atom": 77}, {"atoms": "Mo6–F10", "group": "F", "length_ang": 1.909, "bond_order": 0.56, "charge": -0.57, "hydrogen_bonds_accepted": 0, "angle_from_the_leaving_atom": 71}], "other_changing_bonds": [{"atoms": "O5–H15", "length_ang": 1.165, "bond_order": 0.46}, {"atoms": "O14–H15", "length_ang": 1.257, "bond_order": 0.37}], "other_imaginary_modes_counted_as_real_per_cm": ["15i"]}, {"point": "the products' complex", "molecules": "MoH₅O₅F + MoHO₄⁻ + 2 H₂O", "free_energy_at_25_C_kJ_per_mol": {"ωB97M-V": -17.4, "PBE0-D3(BJ)": -12.8, "r²SCAN-D4": -31.5, "LC-ωPBE-D3(BJ)": -11.5, "ωB97M-V in C-PCM": -58.3}, "energy_without_thermal_terms_by_ωB97M-V_kJ_per_mol": -107.9, "centre": "Mo6", "centre's_charge": 1.92, "centre's_neighbours": [{"atoms": "Mo6–O5", "group": "OH(Mo), which leaves", "length_ang": 5.322, "bond_order": 0, "charge": -0.83, "hydrogen_bonds_accepted": 1}, {"atoms": "Mo6–O7", "group": "O", "length_ang": 1.708, "bond_order": 1.71, "charge": -0.63, "hydrogen_bonds_accepted": 0}, {"atoms": "Mo6–O8", "group": "O", "length_ang": 1.707, "bond_order": 1.71, "charge": -0.64, "hydrogen_bonds_accepted": 0}, {"atoms": "Mo6–O9", "group": "OH", "length_ang": 1.874, "bond_order": 0.87, "charge": -0.8, "hydrogen_bonds_accepted": 0}, {"atoms": "Mo6–F10", "group": "F", "length_ang": 1.952, "bond_order": 0.51, "charge": -0.6, "hydrogen_bonds_accepted": 0}, {"atoms": "Mo6–O12", "group": "OH₂", "length_ang": 2.339, "bond_order": 0.2, "charge": -0.76, "hydrogen_bonds_accepted": 0}, {"atoms": "Mo6–O13", "group": "OH₂", "length_ang": 2.34, "bond_order": 0.2, "charge": -0.76, "hydrogen_bonds_accepted": 0}]}], "barrier": {"at_25_C_kJ_per_mol": {"ωB97M-V": 41.3, "PBE0-D3(BJ)": 27.7, "r²SCAN-D4": 28.5, "LC-ωPBE-D3(BJ)": 40.0, "ωB97M-V in C-PCM": 48.6}, "range_over_the_methods_kJ_per_mol": 20.9, "that_range_as_percent_of_ωB97M-V's_barrier": 51, "by_ωB97M-V_it_runs": "from intermediate 1 to saddle 2", "its_parts_by_ωB97M-V_kJ_per_mol": {"energy_in_a_vacuum": 67.9, "the_continuum": -11.4, "zero_point_energy": -14.4, "thermal_enthalpy": -2.0, "minus_T_times_entropy": 1.3}, "the_same_rise_by_the_structures'_B3LYP-D4_kJ_per_mol": 33.2}, "rates": [{"celsius": 25, "barrier_by_ωB97M-V_kJ_per_mol": 41.3, "log10_of_the_rate_per_second_with_1_mol_per_L_of_etchant": {"ωB97M-V": 5.5, "PBE0-D3(BJ)": 7.9, "r²SCAN-D4": 7.8, "LC-ωPBE-D3(BJ)": 5.8, "ωB97M-V in C-PCM": 4.3}}, {"celsius": 80, "barrier_by_ωB97M-V_kJ_per_mol": 41.9, "log10_of_the_rate_per_second_with_1_mol_per_L_of_etchant": {"ωB97M-V": 6.7, "PBE0-D3(BJ)": 8.7, "r²SCAN-D4": 8.6, "LC-ωPBE-D3(BJ)": 6.9, "ωB97M-V in C-PCM": 5.6}}], "net_reaction": {"about": "That bond's reaction with the neutral reagent, between separate molecules in the continuum with no explicit water, each at 1 mol/L but for water, which is pure. Against eight measured equilibria, ωB97M-V's net reactions are 28 kJ/mol (109%) too favourable for the four in which HF replaces a borate's OH, and 6 (47%) off on average for the rest. Against the NBS tables (Wagman et al., J. Phys. Chem. Ref. Data 11, Suppl. 2, 1982), ωB97M-V in SMD hydrates a lone HF 14 kJ/mol (43%) too weakly, and a water 4 kJ/mol (16%) too strongly, which by itself makes the side with HF too high.", "smiles": "F + [O]=[Mo](=[O])([OH])[O][Mo](=[O])(=[O])[OH] >> [O]=[Mo](=[O])([OH])[F] + [O]=[Mo](=[O])([OH])[OH]", "free_energy_at_25_C_kJ_per_mol": {"ωB97M-V": -15.1, "PBE0-D3(BJ)": -8.4, "r²SCAN-D4": -15.9, "LC-ωPBE-D3(BJ)": -12.6, "CCSD(T)": 0.5, "ωB97M-V in C-PCM": -13.3}, "energy_without_thermal_terms_by_ωB97M-V_kJ_per_mol": -7.0}, "other_saddles_or_held_points": {"about": "These are the structures' own B3LYP-D4 energies, with no thermal terms, above the reactants' complex. None is on the paths above.", "list": [{"between": ["the products' complex", "an intermediate with the bond whole, and a new group other than water on the metal"], "is_a_saddle": true, "energy_kJ_per_mol": 20.1, "changing_bonds_ang": ["O–Mo 3.35"]}, {"between": ["intermediate 1", "an intermediate with the bond whole, and a new group other than water on the metal"], "is_a_saddle": true, "energy_kJ_per_mol": 21.9, "changing_bonds_ang": ["O–H 1.16", "O–H 1.27"]}]}, "starts_in_the_search": 9256, "series": ["MO₂(OH)–OMO₂OH, in which what changes is the element M", "MoO₂(OH)–OMoO₂OH with each etchant"], "structures_ang": {"the separate cluster": ["O 0.013 0.832 -2.370", "Mo 0.244 -0.690 -1.662", "O 1.974 -1.318 -1.981", "O -0.847 -1.778 -2.377", "O -0.124 -0.597 0.179", "Mo -0.273 0.577 1.640", "O 0.750 1.913 1.423", "O 0.221 -0.248 3.037", "O -2.016 1.222 1.820", "H 2.702 -0.685 -2.125", "H -2.645 0.774 2.417"], "the reactants' complex": ["O 0.457 -2.319 1.910", "Mo -0.965 -2.029 0.964", "O -0.618 -2.366 -0.758", "O -2.251 -3.044 1.509", "O -1.442 -0.254 1.159", "Mo -0.868 1.590 1.488", "O -2.334 2.341 1.044", "O -0.868 1.578 3.195", "O 0.381 3.042 1.254", "F 1.549 -2.164 -1.777", "O -0.320 1.413 -0.745", "O -1.832 -0.292 -2.193", "O 1.250 0.477 1.687", "O 2.176 0.329 -0.878", "H -1.465 -1.123 -1.816", "H 1.170 -0.452 1.979", "H 0.600 1.093 -0.907", "H -0.906 0.817 -1.285", "H 0.470 3.369 0.345", "H 2.976 0.716 -1.265", "H 0.624 -2.264 -1.341", "H -1.585 -0.307 -3.131", "H 1.719 0.423 0.821", "H 2.085 -0.573 -1.258"], "saddle 1": ["O -4.249 -1.210 -1.232", "Mo -2.599 -0.719 -1.099", "O -1.586 -1.909 -1.859", "O -2.386 0.819 -1.897", "O -2.105 -0.518 0.732", "Mo -0.919 -1.062 2.063", "O 0.864 -1.176 1.539", "O -1.122 -0.131 3.474", "O -1.356 -2.660 2.460", "F -0.206 1.664 1.321", "O 2.270 0.974 1.871", "O 1.799 0.774 -1.986", "O 1.141 -1.736 -1.229", "O -0.209 2.114 -0.985", "H 2.641 0.997 -1.560", "H 1.081 -1.636 -0.257", "H 1.504 -0.396 1.685", "H 2.847 1.147 1.111", "H 1.430 1.459 1.679", "H 0.586 1.623 -1.379", "H -1.016 1.689 -1.383", "H 1.609 -0.168 -1.719", "H 0.205 -1.828 -1.514", "H -0.224 1.886 0.163"], "intermediate 1": ["O 2.552 -0.995 0.358", "Mo 1.076 -1.932 0.243", "O 1.438 -3.482 -0.432", "O 0.392 -2.143 1.833", "O -0.148 -1.040 -0.866", "Mo -1.057 0.473 -1.566", "O 0.259 1.402 -2.130", "O -1.721 -0.232 -2.968", "O -2.755 -0.516 -0.304", "F -2.365 1.890 -1.430", "O -0.629 1.355 0.526", "O -1.760 -0.505 2.193", "O 2.997 0.469 -2.069", "O 1.983 1.608 1.098", "H 2.415 2.183 0.448", "H -3.598 -0.035 -0.345", "H 0.341 1.463 0.728", "H -1.006 0.828 1.266", "H -2.196 -0.510 3.058", "H -2.532 -0.592 0.660", "H 2.942 -0.078 -1.260", "H 2.102 0.848 -2.148", "H -1.022 -1.159 2.232", "H 2.293 0.699 0.874"], "saddle 2": ["O -2.193 -2.217 -0.598", "Mo -0.825 -1.707 -1.512", "O -1.044 -2.146 -3.155", "O 0.683 -2.575 -0.840", "O -0.695 0.097 -1.319", "Mo 1.720 1.181 -1.830", "O 3.148 2.044 -2.259", "O 1.881 0.813 -0.124", "O 1.740 -0.265 -2.774", "F 0.369 2.457 -2.269", "O -1.588 -1.159 1.989", "O 0.526 2.512 1.578", "O 1.189 -1.360 1.428", "O -1.590 1.182 0.652", "H -1.131 0.642 -0.386", "H 1.418 -0.523 0.958", "H -1.959 -1.701 1.262", "H -2.076 -1.405 2.790", "H 0.603 3.432 1.284", "H 1.144 2.004 1.003", "H 0.265 -1.242 1.737", "H 0.946 -2.235 0.081", "H -1.675 0.416 1.277", "H -0.856 1.752 1.026"], "the products' complex": ["O 0.010 0.425 1.969", "Mo -1.111 1.336 0.987", "O -2.234 0.215 0.252", "O -1.973 2.464 1.969", "O -0.137 2.242 -0.359", "Mo 0.448 -3.039 -0.661", "O -0.463 -3.915 -1.809", "O 2.073 -3.459 -0.972", "O 0.334 -1.313 -1.381", "F 0.202 -4.244 0.855", "O -0.334 4.862 -0.735", "O -1.567 -2.380 0.327", "O 1.221 -1.820 1.181", "O 2.021 0.688 -0.996", "H 1.337 1.378 -0.825", "H 1.018 -0.597 -1.208", "H -0.227 3.232 -0.489", "H -1.065 5.071 -1.340", "H -1.648 -2.637 1.259", "H -1.807 -1.414 0.285", "H 1.282 -2.370 1.977", "H 0.737 -0.994 1.457", "H -0.558 5.326 0.088", "H 2.443 0.944 -1.830"]}, "run_times": ["search by a learned potential (OrbMol-v2) plus a model of solvation (24 atoms): 711 s on 32 vCPUs (AMD EPYC).", "convergence of saddles, with the descents to their ends, by B3LYP-D4 in C-PCM water, in PySCF, 8 runs (24 atoms): 667 to 1,620 s each on 16 vCPUs (AMD EPYC).", "relaxation of the lowest candidates by B3LYP-D4 in C-PCM water, in PySCF, 7 runs (24 atoms): 195 to 813 s each on 16 vCPUs (AMD EPYC, Intel Xeon).", "search by a learned potential (OrbMol-v2) plus a model of solvation, 5 runs (11 to 24 atoms): 103 to 1,170 s each on 16 vCPUs (AMD EPYC, Intel Xeon).", "vibrations by B3LYP-D4 in C-PCM water, in PySCF, 8 runs (24 atoms): 545 to 1,118 s each on 32 vCPUs (AMD EPYC, Intel Xeon).", "def2-TZVPD single points in PySCF, in four functionals in SMD water, and in ωB97M-V also in C-PCM and a vacuum, 11 runs (24 atoms): 782 to 1,251 s each on 8 vCPUs (AMD EPYC, Intel Xeon).", "relaxation of the lowest candidates by B3LYP-D4 in C-PCM water, in PySCF (11 atoms): 548 s on 8 vCPUs (Intel Xeon).", "vibrations by B3LYP-D4 in C-PCM water, in PySCF (11 atoms): 165 s on 16 vCPUs (AMD EPYC).", "relaxation of the lowest candidates by B3LYP-D4 in C-PCM water, in PySCF, 4 runs (2 to 13 atoms): 12 to 125 s each on 4 vCPUs (AMD EPYC).", "vibrations by B3LYP-D4 in C-PCM water, in PySCF, 4 runs (2 to 13 atoms): 7 to 176 s each on 4 vCPUs (AMD EPYC, Intel Xeon).", "search by a learned potential (OrbMol-v2) plus a model of solvation, 3 runs (2 to 7 atoms): 11 to 157 s each on 4 vCPUs (AMD EPYC).", "def2-TZVPD single points in PySCF, in four functionals in SMD water, and in ωB97M-V also in C-PCM and a vacuum, 5 runs (2 to 13 atoms): 11 to 608 s each on 4 vCPUs (AMD EPYC, Intel Xeon)."]}